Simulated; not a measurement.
{"material": "amorphous SiO₂/largely crystalline HfO₂ with an oxide layer of 50% Be and 50% Ho, at 10.9×10¹⁴ cations/cm²", "family": "thinner and thicker dipole layers between amorphous silica and largely crystalline hafnia", "design": {"dopant": "Ho", "codopant": "Be", "share": 50, "cations": 12}, "added_cations_1e14_per_cm2": {"Be": 5.44, "Ho": 5.44}, "method": "Learned potentials made this structure. NEP89 quenched the two films, and PET-MAD relaxed them, and then, with every mass set to 25 u, melted the middle of the stack at 5000 K, held it at 3200 K for 4.5 ps, cooled it to 1400 K in 9 ps and then to 100 K, and relaxed it. r²SCAN in our DFT code at 500 eV (PAW, Γ point, dipole correction) then relaxed it for up to 12 steps, towards 0.12 eV/Å. Atoms tagged 0 stayed where the potentials put them, and those tagged 2 moved as one body. The undoped stacks' and crystalline oxides' values were calculated beforehand in our DFT code, with the same PAW files. A threshold shift is the vacuum step of a blank, which is the same stack with a layer of HfO₂, less this stack's. The learned potential is poor for open 4f shells, so it melted Y in place of Ho, and only the DFT relaxation tells the two apart. There Ho is trivalent, with its 4f electrons held in the core, so their levels are left out of the gap. The blank's layer has as many cations as this one. What HSE06 adds to the blank is taken from a blank with eight. No cell was tested for whether bonds still join the silica to the hafnia.", "check_against_measurements": "At this dose the method failed its check. With La, Al and Y, mean shifts from the blank were 0.37 V off, where predicting no shift gives 0.29, though the three came out in the measured order. From the stack with no layer, which wasn't the check's zero, they were 0.20 V off. The measured values were interpolated or scaled from other doses, and the other elements and quantities are unchecked at this one. No measured shift was compared for Be. No measured shift was compared for Ho.", "limits": "There is no silicon channel, gate metal or fixed charge, and the layer was put at the interface by hand. The potentials have no explicit long-range electrostatics. PET-MAD's energies favour large dipoles more than r²SCAN's do, so it probably exaggerates differences between layers. The slab's free faces can set its gap. The melt's height is fixed by an assumed volume for each oxide, which the added thickness mostly repeats.", "note": "This is one small glass. Its step scatters from glass to glass by 0.6 to 1.2 V, depending on the layer, so only the mean of many is a prediction. A state's shares are as our DFT code divides it among the atoms, and another division would give other shares.", "caution": "Some of these results are doubtful; see the notes after them.", "zero_of_the_shifts": "The blank only adds HfO₂ to HfO₂, which should shift nothing, yet its vacuum step lies 0.41 ± 0.05 V from that of the stack with no layer, for an unknown cause. So the zero of these shifts is unsure by about that much, and those from the blank were mostly more negative than the measured ones. This layer's mean shift is negative from the blank and positive from the stack with no layer, so the calculation doesn't show which way it moves a threshold.", "threshold_shift_of_all_cells_V": {"mean": -0.375, "standard_error": 0.075, "cells": 128, "mean_from_the_stack_with_no_layer": 0.035}, "r2SCAN": {"vacuum_step_hafnia_less_silica_eV": -1.287, "slab_gap_eV": 4.176, "highest_filled_state_shares": {"Si": 0.02, "O": 0.93, "Hf": 0.0, "Be": 0.0, "Ho": 0.04}, "lowest_empty_state_shares": {"Si": 0.0, "O": 0.4, "Hf": 0.59, "Be": 0.0, "Ho": 0.0}, "threshold_shift_V": 0.241, "largest_force_left_eV_per_angstrom": 0.079, "dopants": {"Be": {"effective_coordination_number": 3.16, "oxygen_bond_angstrom": 1.595, "share_of_its_oxygens_on_Si": 0.17, "share_of_its_oxygens_on_Hf": 0.89}, "Ho": {"effective_coordination_number": 4.72, "oxygen_bond_angstrom": 2.223, "share_of_its_oxygens_on_Si": 0.58, "share_of_its_oxygens_on_Hf": 0.42}}, "Si_O_Si_bridges": 41, "oxygens_on_one_Si": 14, "O_O_bonds": 0}, "structure_from_the_learned_potentials": {"cell_angstrom": [10.5, 10.5, 29.0], "elements": "Si O O Si Si Si Si O O Si Si O Si O O O O O O Si O O Si O O O O Si O Si O Si O O O O O O Si O O O Si O Si O Si Si O Si O Si Si O O Si O O O O O O O Si O Si O O O O O O O O O Hf Hf Hf O O O Hf O Hf O Hf O Hf Hf Hf O O O Hf O O Hf Hf O O Hf Hf O O O Hf O O Hf O O Hf O O O O O Hf Hf O O Hf O O Hf O O Hf Hf O O O O O O O O O O O Hf O O O O O Be Be O O O O O O O O Ho Be O Ho Be Be O O Ho Ho Ho Be O O Ho", "tags": "000110000011010101110110011001011111011101001111100011011110010010101010121212222212222122112112112121211122111211212122112212222111211211211122111111111111111111111111111", "positions_angstrom": [[0.76, 0.581, 5.728], [4.452, 4.374, 7.894], [8.65, 3.185, 6.617], [6.772, 2.959, 13.528], [8.792, 3.65, 10.034], [4.683, 7.5, 6.427], [5.706, 1.906, 5.82], [0.191, 9.733, 6.434], [2.17, 0.05, 5.075], [8.631, 1.666, 6.028], [5.955, 7.033, 10.259], [4.408, 7.353, 10.15], [9.533, 9.768, 7.577], [2.252, 7.883, 14.629], [4.379, 6.017, 5.814], [7.156, 3.846, 9.716], [1.183, 1.844, 6.653], [10.054, 0.132, 11.554], [0.663, 2.073, 13.579], [2.191, 1.63, 13.817], [5.341, 3.475, 5.556], [5.685, 10.022, 9.099], [5.951, 4.143, 10.768], [3.704, 10.429, 7.33], [3.813, 7.754, 7.783], [2.76, 9.877, 11.43], [9.202, 2.071, 9.865], [9.352, 4.511, 7.221], [2.787, 3.875, 5.917], [2.152, 6.463, 13.753], [4.206, 8.718, 5.437], [4.781, 5.197, 14.527], [9.954, 10.031, 9.128], [2.867, 2.533, 15.008], [0.233, 9.418, 13.652], [8.97, 6.522, 13.591], [7.197, 1.58, 5.277], [0.707, 9.343, 16.303], [3.322, 4.289, 9.039], [6.164, 5.754, 11.264], [8.646, 0.603, 7.27], [3.198, 1.672, 12.483], [1.56, 3.396, 6.864], [2.054, 3.38, 8.41], [3.076, 7.292, 9.165], [8.304, 3.295, 13.887], [1.339, 9.238, 14.792], [3.7, 0.626, 11.319], [1.813, 8.137, 9.541], [7.62, 7.162, 7.576], [9.89, 1.242, 5.034], [4.726, 0.668, 8.36], [6.296, 9.932, 10.595], [5.59, 3.821, 14.264], [8.622, 8.436, 7.573], [9.252, 0.525, 10.238], [6.974, 6.838, 9.03], [3.967, 1.207, 9.757], [4.377, 3.978, 10.295], [9.582, 4.357, 8.817], [0.354, 4.46, 6.585], [1.402, 6.794, 12.386], [4.675, 0.869, 5.1], [4.265, 4.461, 6.269], [7.705, 0.145, 10.599], [3.661, 10.243, 5.705], [2.641, 5.723, 9.222], [8.454, 5.859, 6.992], [1.372, 5.295, 14.584], [5.608, 1.663, 7.437], [9.276, 4.256, 11.404], [6.298, 7.531, 6.689], [7.722, 5.046, 19.785], [6.632, 1.616, 23.963], [5.081, 10.337, 14.817], [5.193, 1.615, 22.437], [6.943, 10.334, 15.78], [10.449, 5.11, 22.433], [6.306, 10.364, 22.151], [9.076, 5.109, 23.901], [3.78, 6.87, 21.958], [10.444, 1.615, 22.434], [6.813, 1.352, 13.763], [5.191, 8.616, 22.443], [3.778, 10.368, 21.955], [7.779, 10.364, 23.535], [9.038, 3.355, 21.95], [3.506, 6.858, 19.712], [7.782, 6.863, 23.536], [7.782, 3.36, 23.533], [2.285, 7.038, 18.092], [10.237, 1.519, 20.262], [3.82, 8.62, 23.915], [6.001, 6.466, 16.625], [7.684, 8.431, 19.822], [9.032, 6.865, 21.951], [6.098, 8.85, 18.664], [8.851, 10.351, 19.797], [1.38, 8.615, 23.962], [10.258, 5.223, 20.349], [2.529, 6.865, 23.54], [9.024, 3.321, 19.794], [6.315, 3.363, 22.142], [7.467, 10.388, 18.208], [10.212, 8.556, 20.171], [3.784, 3.302, 19.732], [1.065, 3.363, 22.142], [6.637, 5.111, 23.963], [1.096, 1.548, 18.642], [4.896, 8.698, 20.306], [5.606, 3.595, 18.656], [2.531, 3.363, 23.536], [4.87, 10.449, 18.297], [5.148, 6.993, 18.394], [1.058, 6.865, 22.149], [2.39, 8.631, 19.991], [1.056, 10.366, 22.149], [8.924, 6.806, 19.813], [2.527, 10.366, 23.539], [9.072, 8.615, 23.906], [6.046, 1.489, 16.58], [3.513, 10.384, 19.866], [3.822, 1.615, 23.912], [3.787, 3.361, 21.954], [6.45, 1.744, 18.545], [6.307, 6.866, 22.152], [1.385, 5.112, 23.963], [10.443, 8.616, 22.435], [5.198, 5.112, 22.439], [2.914, 2.704, 17.882], [5.016, 1.598, 20.226], [7.739, 5.855, 17.037], [9.028, 10.366, 21.948], [7.763, 1.642, 20.125], [8.378, 2.782, 17.956], [6.632, 8.614, 23.966], [2.278, 10.402, 18.142], [6.445, 8.476, 16.628], [1.379, 1.618, 23.964], [0.422, 3.524, 18.805], [1.022, 8.521, 18.362], [2.488, 4.979, 19.782], [3.825, 5.114, 23.908], [9.072, 1.61, 23.908], [2.296, 0.128, 14.628], [6.282, 3.153, 11.978], [9.285, 5.747, 17.038], [10.167, 0.215, 16.635], [7.239, 9.505, 13.8], [5.938, 6.397, 14.56], [5.3, 0.092, 11.759], [3.651, 5.764, 13.523], [4.34, 5.23, 16.094], [9.923, 6.905, 18.063], [10.017, 4.486, 16.462], [4.957, 5.178, 20.347], [9.316, 0.784, 13.574], [9.586, 3.06, 16.96], [10.18, 10.408, 18.27], [3.863, 0.911, 16.292], [5.935, 0.039, 13.495], [6.208, 4.738, 19.534], [6.559, 8.355, 11.071], [2.473, 1.651, 20.167], [9.932, 4.706, 13.385], [1.765, 3.988, 16.326], [0.993, 8.761, 11.438], [1.007, 4.694, 19.599], [0.264, 1.923, 16.737], [8.912, 0.273, 15.692], [7.264, 7.437, 13.184]]}, "structure_after_r2SCAN": {"cell_angstrom": [10.5, 10.5, 29.0], "elements": "Si O O Si Si Si Si O O Si Si O Si O O O O O O Si O O Si O O O O Si O Si O Si O O O O O O Si O O O Si O Si O Si Si O Si O Si Si O O Si O O O O O O O Si O Si O O O O O O O O O Hf Hf Hf O O O Hf O Hf O Hf O Hf Hf Hf O O O Hf O O Hf Hf O O Hf Hf O O O Hf O O Hf O O Hf O O O O O Hf Hf O O Hf O O Hf O O Hf Hf O O O O O O O O O O O Hf O O O O O Be Be O O O O O O O O Ho Be O Ho Be Be O O Ho Ho Ho Be O O Ho", "tags": "000110000011010101110110011001011111011101001111100011011110010010101010121212222212222122112112112121211122111211212122112212222111211211211122111111111111111111111111111", "positions_angstrom": [[0.76, 0.581, 5.728], [4.452, 4.374, 7.894], [8.65, 3.185, 6.617], [6.836, 3.193, 13.546], [8.78, 3.616, 10.006], [4.683, 7.5, 6.427], [5.706, 1.906, 5.82], [0.191, 9.733, 6.434], [2.17, 0.05, 5.075], [8.631, 1.666, 6.028], [5.943, 7.067, 10.256], [4.396, 7.364, 10.142], [9.533, 9.768, 7.577], [2.388, 8.006, 14.546], [4.379, 6.017, 5.814], [7.153, 3.867, 9.706], [1.183, 1.844, 6.653], [10.209, 0.265, 11.455], [0.723, 2.114, 13.518], [2.264, 1.746, 13.751], [5.341, 3.475, 5.556], [5.727, 10.059, 9.099], [5.953, 4.19, 10.759], [3.704, 10.429, 7.33], [3.813, 7.754, 7.783], [2.897, 9.899, 11.437], [9.124, 2.043, 9.716], [9.352, 4.511, 7.221], [2.787, 3.875, 5.917], [2.272, 6.608, 13.632], [4.206, 8.718, 5.437], [4.861, 5.336, 14.464], [9.994, 10.016, 9.106], [2.932, 2.69, 14.911], [0.385, 9.54, 13.587], [9.121, 6.799, 13.103], [7.197, 1.58, 5.277], [0.888, 9.523, 16.212], [3.32, 4.296, 9.039], [6.169, 5.792, 11.241], [8.646, 0.603, 7.27], [3.243, 1.775, 12.403], [1.56, 3.396, 6.864], [2.054, 3.38, 8.41], [3.073, 7.298, 9.155], [8.203, 3.877, 13.989], [1.514, 9.379, 14.708], [3.774, 0.69, 11.306], [1.829, 8.184, 9.495], [7.62, 7.162, 7.576], [9.89, 1.242, 5.034], [4.726, 0.668, 8.36], [6.348, 9.98, 10.587], [5.524, 3.878, 14.262], [8.622, 8.436, 7.573], [9.308, 0.543, 10.183], [6.98, 6.88, 9.04], [3.984, 1.242, 9.732], [4.38, 4.001, 10.294], [9.582, 4.357, 8.817], [0.354, 4.46, 6.585], [1.569, 6.967, 12.257], [4.675, 0.869, 5.1], [4.265, 4.461, 6.269], [7.814, 0.061, 10.638], [3.661, 10.243, 5.705], [2.632, 5.731, 9.206], [8.454, 5.859, 6.992], [1.45, 5.44, 14.417], [5.608, 1.663, 7.437], [9.311, 4.074, 11.418], [6.298, 7.531, 6.689], [7.959, 5.289, 19.649], [6.89, 1.873, 23.801], [5.282, 10.597, 14.711], [5.452, 1.872, 22.275], [7.13, 10.571, 15.704], [10.707, 5.367, 22.271], [6.564, 10.62, 21.988], [9.335, 5.366, 23.739], [4.038, 7.127, 21.796], [10.702, 1.871, 22.272], [7.099, 1.582, 13.722], [5.45, 8.873, 22.281], [4.036, 10.625, 21.793], [8.037, 10.62, 23.373], [9.296, 3.611, 21.788], [3.728, 7.096, 19.573], [8.04, 7.119, 23.374], [8.041, 3.616, 23.371], [2.467, 7.249, 17.984], [10.488, 1.785, 20.112], [4.079, 8.877, 23.753], [6.173, 6.66, 16.5], [7.918, 8.685, 19.654], [9.29, 7.121, 21.789], [6.308, 9.073, 18.503], [9.06, 10.598, 19.645], [1.638, 8.872, 23.8], [10.509, 5.482, 20.186], [2.787, 7.121, 23.378], [9.286, 3.582, 19.65], [6.573, 3.62, 21.98], [7.649, 10.638, 18.054], [10.449, 8.801, 20.018], [4.018, 3.551, 19.561], [1.324, 3.619, 21.98], [6.896, 5.368, 23.801], [1.332, 1.801, 18.5], [5.147, 8.953, 20.158], [5.844, 3.887, 18.478], [2.789, 3.619, 23.374], [5.041, 10.597, 18.085], [5.336, 7.223, 18.251], [1.316, 7.121, 21.987], [2.632, 8.891, 19.837], [1.314, 10.622, 21.987], [9.147, 7.057, 19.665], [2.785, 10.622, 23.377], [9.331, 8.871, 23.744], [6.218, 1.742, 16.461], [3.756, 10.625, 19.697], [4.08, 1.872, 23.75], [4.045, 3.618, 21.792], [6.721, 2.054, 18.377], [6.565, 7.122, 21.99], [1.644, 5.369, 23.8], [10.701, 8.872, 22.273], [5.456, 5.369, 22.277], [3.142, 2.939, 17.723], [5.273, 1.843, 20.021], [7.928, 6.114, 16.929], [9.287, 10.622, 21.786], [8.017, 1.896, 19.976], [8.594, 3.041, 17.813], [6.891, 8.87, 23.804], [2.484, 10.659, 17.985], [6.635, 8.661, 16.461], [1.638, 1.875, 23.802], [0.67, 3.789, 18.629], [1.24, 8.761, 18.232], [2.727, 5.211, 19.651], [4.084, 5.37, 23.746], [9.33, 1.866, 23.746], [2.472, 0.258, 14.55], [6.308, 3.255, 11.997], [9.477, 5.984, 16.912], [10.36, 0.476, 16.528], [7.44, 9.714, 13.693], [6.108, 6.452, 14.448], [5.411, 0.239, 11.734], [3.772, 5.924, 13.433], [4.407, 5.47, 16.017], [10.13, 7.133, 17.913], [10.189, 4.725, 16.32], [5.207, 5.434, 20.197], [9.472, 0.779, 13.457], [9.776, 3.298, 16.795], [10.38, 10.672, 18.141], [4.041, 1.152, 16.186], [6.159, 0.282, 13.413], [6.449, 5.003, 19.378], [6.514, 8.398, 11.078], [2.725, 1.903, 20.014], [9.942, 4.913, 13.281], [1.917, 4.188, 16.18], [1.074, 8.869, 11.358], [1.248, 4.963, 19.42], [0.45, 2.159, 16.605], [9.103, 0.472, 15.604], [7.33, 7.638, 13.11]]}, "notes_on_the_results": {"known_limit": "Where our DFT code holds a lanthanide's 4f shell in the core, it uses pslibrary's PAW files with an added f projector. That projector was set by agreement with VASP, so a repeat in VASP isn't wholly independent. "}, "run_times": ["melt and quench of 2 cells with the learned potential PET-MAD, 64 runs (171 atoms): 2,297 to 5,352 s each on 4 vCPUs (AMD EPYC, Intel Xeon).", "r²SCAN relaxation in our DFT code, 128 runs (171 atoms): 134 to 730 s each on 16 vCPUs (AMD EPYC, Intel Xeon).", "HSE06 single point in our DFT code, 4 runs (171 atoms): 404 to 484 s each on 16 vCPUs (AMD EPYC)."]}